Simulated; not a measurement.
{"title": "CCl₄ breaking its C–Cl bond, on bare Ti(0001)", "sort": "an etchant's dissociation", "process": "chemical etching, by neutral molecules or atoms in a vacuum, with no ions, light or solvent", "equation": "the surface + CCl₄(g) → CCl (on 4 Ti) + 3 Cl (each on 3 Ti)", "notation": "A star marks an atom that is bound to the rest of the solid, a dot a dangling bond, and (g) one molecule or atom in the gas.", "surface": "bare Ti(0001).", "molecules": ["CCl₄, carbon tetrachloride"], "series": [{"series": "A molecule breaks one of its bonds on a bare surface (the surface: bare Ti(0001))", "what_changes": "the etchant", "here": "CCl₄"}, {"series": "A molecule breaks one of its bonds on a bare surface (the etchant: CCl₄)", "what_changes": "the surface and its site", "here": "bare Ti(0001)"}], "method": {"slab": "The slab was cut from the bulk crystal, with 4 atomic layers. The lowest 2 are held at the bulk's places. For this record DFT relaxed all but the 32 held atoms of the slab's 64 (Ti₆₄), in a periodic cell of 11.71 by 11.71 Å at 120° (1.19 nm²) that is 25 Å high.", "dft": "Plane-wave PAW DFT, with a cutoff of 510 eV (around which the plane waves fade out), a 3×3 mesh of k-points centred on Γ, Gaussian smearing of 0.2 eV and a dipole correction. Each gas is one molecule in a box, at the same cutoff. Structures were converged on r²SCAN+rVV10's own forces, to 0.03 eV/Å unless a doubt says otherwise, by our optimiser, in which a learned potential only chooses the next point. Each energy is then a single point with a search for lower electronic states, magnetic ones included. That search keeps the metal's magnetic order.", "search": "Paths were searched with the potential PET-MAD (PET-MAD-S 1.6, learned from r²SCAN without spin), with D3(BJ) added. From 2 choices of reacting atoms it relaxed 80 poses with the bonds half made, tried to climb from 0 of them to saddles, and drove the bonds from 10 other starts, and found 10 paths, repeats included. The choices were of these sorts: with only Cl drawn to Ti; with Cl drawn to Ti and C to Ti. One of the lowest paths was then tried in DFT. A lower path, or another reaction altogether, may exist. Any barrier between the gas and the path's start wasn't searched for in DFT. Beside those counts, a second search from 20 new starts, with another learned potential, offered DFT no further path. The lowest product was sought from poses of the whole gas, and then by 1018 relaxations in another learned potential, with the fragments set down at random sites or as in like cases' products. DFT relaxed 2 of the forms that those searches gave. The times that are listed leave out those searches' runs on the potentials.", "zero_point_terms": "They are harmonic, from the vibrations of 6 atoms at and around the reacting bonds, with all the others held.", "warnings": "The optimiser's points go through the program's interface for dynamics, which can warn of a trajectory's energy whenever the search jumps to an unrelated structure. A real change of electronic state at a given structure shows against its single point, and is then listed as a doubt."}, "known_errors": ["This sort of step hasn't been checked against measurements. Where 17 saddles from the same search were set against experiments, mostly for small molecules on silicon and metals, r²SCAN+rVV10's energy from the gas was off by 0.38 eV on average (70% of their mean size), and too low in 16. In a related check of 14 measured bonds of H, O, Cl and I atoms to metals, r²SCAN+rVV10 overbound by a mean 12% (28% in the four with a halogen), where RPBE erred by 5%.", "In a random 44 steps with a whole barrier, a harder search from another seed moved that by a mean 0.04 eV (3%), and lowered no highest saddle by over 0.05 eV, but in two it found only a barrier 0.3 or 0.5 eV (5 or 48%) higher. Of eight with a partial or stray path, it lowered one by 1.05 eV (75% of those barriers' mean). Of 11 with no barrier, it gave a saddle in one. ", "Energies are electronic ones, extrapolated to no smearing, with no zero-point, thermal or entropy terms and no spin–orbit coupling. They hold for this slab and coverage, and the slab's size wasn't varied for this case."], "doubts": ["Some of these results are doubtful; see the notes after them."], "reacting_bonds": {"mechanism_searched": "One C–Cl bond parts. The halves were drawn towards open atoms of the surface, but are free to end anywhere, or to part further.", "site_and_mechanism": "with only Cl drawn to Ti", "bonds_to_break": ["Cl66–C65"], "pairs_that_the_search_drew_together": ["Ti49–Cl66"]}, "outcome": "No barrier was found along this path. DFT followed it downhill to the reacted state. It starts 0.25 eV below the reactants apart, with the gas's nearest atom 3.9 Å from one of the surface's. The lowest product found with the same fragments as the path's end is another form of CCl (on 4 Ti) + 3 Cl (each on 3 Ti). A separate search gave no usable product with just one of the gas's bonds parted.", "values": [{"quantity": "barrier from the path's start to its end", "definition": "No saddle was found, in r²SCAN+rVV10. The other methods didn't test that.", "eV": {"r²SCAN+rVV10": 0.0}}, {"quantity": "reaction energy", "definition": "The energy of the path's end less that of the reactants apart. It's negative where the step releases energy. The product is the minimum in which this path ends, and may not be the lowest.", "eV": {"r²SCAN+rVV10": -11.77, "rev-vdW-DF2": -11.36, "RPBE": -9.58}, "zero_point_term_to_add_eV": {"r²SCAN+rVV10": -0.02}}, {"quantity": "reaction energy to the lowest product found", "definition": "The energy of splitting into the same fragments, to the lowest product of a separate search over sites and conformers, which a learned potential proposed and DFT relaxed. No path to that product was calculated. This case's series take this value. In it C65 is bonded to Cl69, Ti49, Ti52 and Ti53; Cl66 is bonded to Ti50, Ti61 and Ti49; Cl67 is bonded to Ti62, Ti51 and Ti63; Cl68 is bonded to Ti60, Ti55 and Ti56.", "eV": {"r²SCAN+rVV10": -12.23, "rev-vdW-DF2": -11.99, "RPBE": -10.05}}], "notes": ["rev-vdW-DF2's values are less sure, since the program warned of the surface before the step and the path's end (unconfirmed state).", "In rev-vdW-DF2 the atoms' moments differ much from r²SCAN+rVV10's in the surface before the step and the path's end.", "In RPBE the atoms' moments differ much from r²SCAN+rVV10's in the surface before the step and the path's end."], "states": {"about": "All of these are r²SCAN+rVV10's, unless a key names another method. An atom's number is its place in the cell, and a bonded neighbour is any atom within about 1.3 times the sum of the covalent radii, which at a saddle can be a mere contact. Energies count from the surface before the step, with any arriving gas far away. Bader's charges are left out where their basins were doubtful, and on a slab with covalent bonds between like atoms, where their signs can mislead. Löwdin's are on another scale, and are too positive by the electrons that their orbitals miss, as their mean shows. Atoms' moments are Hirshfeld's. Where a molecule has no bound empty level, its LUMO is a state of its box. A d band's centre is taken from 10 eV below the Fermi level to 5 eV above. The dipole is the whole cell's, and is positive where its positive end is on top.", "in_order": [{"state": "the surface before the step", "is": "a minimum", "bonded_neighbours_Å": {"Ti49": "9 Ti at 2.77 to 2.93"}, "loewdin_charges_e": {"Ti49": 0.2, "mean of all atoms": 0.18}, "moments_muB": {"cell": 0.58, "Ti49": -1.5}, "work_function_eV": 4.06, "d_band_centres_from_the_fermi_level_eV": {"Ti49": 1.01}, "cell's_moment_by_method_muB": {"r²SCAN+rVV10": 0.6, "rev-vdW-DF2": 13.9, "RPBE": 1.9}, "dipole_e_Å": 0.01}, {"state": "the arriving gas", "is": "a molecule of CCl₄", "lengths_Å": {"Cl66–C65": 1.77}, "bonded_neighbours_Å": {"C65": "Cl67 1.77, Cl68 1.77, Cl66 1.77, Cl69 1.77", "Cl66": "C65 1.77"}, "bader_charges_e": {"C65": 0.54, "Cl66": -0.13}, "loewdin_charges_e": {"C65": 0.1, "Cl66": 0.04, "mean of all atoms": 0.05}, "homo_lumo_gap_eV": {"r²SCAN+rVV10": 5.31}}, {"state": "the path's start", "is": "no minimum, but the point from which DFT's free relaxation began, as the potential's search placed it", "energy_eV": -0.25, "lengths_Å": {"Cl66–C65": 1.78, "Ti49–Cl66": 3.93}}, {"state": "the path's end", "is": "a minimum", "energy_eV": -11.77, "lengths_Å": {"Cl66–C65": 3.23, "Ti49–Cl66": 2.57}, "bonded_neighbours_Å": {"Ti49": "C65 2.03, Cl66 2.57, 9 Ti at 2.66 to 3.16", "C65": "Cl69 1.78, Ti52 2.03, Ti49 2.03, Ti53 2.37, Ti64 2.49", "Cl66": "Ti50 2.43, Ti61 2.50, Ti49 2.57"}, "loewdin_charges_e": {"Ti49": 0.35, "C65": -0.77, "Cl66": -0.29, "mean of all atoms": 0.16}, "moments_muB": {"cell": 6.06, "Ti49": -0.47, "C65": 0.02, "Cl66": -0.12}, "work_function_eV": 4.38, "dipole_e_Å": -0.19, "other_bonds_since_the_reactants": "Ti49–C65, Ti50–Cl66, Ti51–Cl68, Ti52–C65, Ti52–Cl68, Ti53–C65, Ti53–Cl67, Ti54–Cl67 and 4 more formed, and C65–Cl67 and C65–Cl68 parted"}]}, "structures": {"about": "Positions in Å of the reacting groups and the atoms that hold them, with the vacuum along +z. The minima and saddles are r²SCAN+rVV10's. The slab is periodic in its plane, so two bonded atoms may be printed a cell apart.", "the path's start": "Ti49 1.46 0.86 12.97; Ti50 0.00 3.39 12.97; Ti51 4.39 -4.22 12.97; Ti52 2.93 -1.68 12.97; Ti53 4.39 0.85 12.97; Ti54 2.92 3.40 12.97; Ti56 5.85 -1.67 12.97; Ti58 5.86 3.40 12.96; Ti61 -1.46 0.85 12.98; Ti64 -0.01 -1.67 12.98; C65 3.20 1.43 18.08; Cl66 1.98 0.98 16.86; Cl67 4.29 2.65 17.39; Cl68 4.13 -0.01 18.54; Cl69 2.39 2.10 19.51", "the path's end": "Ti49 1.31 0.85 12.81; Ti50 -0.05 3.46 12.97; Ti51 4.42 -4.34 13.02; Ti52 2.96 -1.85 12.89; Ti53 4.10 0.71 13.17; Ti54 2.90 3.46 12.98; Ti56 5.93 -1.67 12.94; Ti58 5.82 3.34 13.02; Ti61 -1.54 0.97 13.06; Ti64 0.27 -1.58 13.13; C65 2.24 -0.40 14.12; Cl66 0.03 1.86 14.79; Cl67 4.28 2.59 14.84; Cl68 4.55 -2.62 14.75; Cl69 2.32 -0.34 15.90"}, "notes_on_the_results": {"doubts": ["This slab's lowest state is magnetic in r²SCAN+rVV10, and more weakly so in RPBE, which wasn't checked against a measurement.", "The program warned of the lowest product in rev-vdW-DF2 (unconfirmed state).", "By the path's end, C65–Cl67 and C65–Cl68 parted too. The search didn't ask for that, and the energies include it.", "The program warned of the electronic state or energy of the path's start (density in vacuum)."]}, "run_times": ["search for the step's paths with the learned potential PET-MAD and D3(BJ) (69 atoms): 408 s on 16 vCPUs (AMD EPYC).", "starts for a second search with the learned potential PET-MAD and D3(BJ) (69 atoms): 236 s on 8 vCPUs (AMD EPYC).", "searches for saddles and their ends with a learned potential, and not DFT (69 atoms): 10 s on one shared H100.", "r²SCAN+rVV10 relaxation, with the learned potential PET-MAD choosing the steps, 3 runs (64 to 69 atoms): 344 to 1,678 s each on 32 vCPUs (Intel Xeon, Intel Xeon 6975P-C).", "r²SCAN+rVV10 single point, with a search for lower electronic states, 5 runs (64 to 69 atoms): 390 to 632 s each on 32 vCPUs (AMD EPYC 9755, Intel Xeon, Intel Xeon 6975P-C).", "r²SCAN+rVV10 relaxation of a molecule in the DFT code, with the learned potential PET-MAD choosing the steps (5 atoms): 13 s on 8 vCPUs (AMD EPYC).", "r²SCAN+rVV10 single point of a molecule in the DFT code, with a search for lower electronic states (5 atoms): 16 s on 8 vCPUs (AMD EPYC).", "r²SCAN+rVV10 search for saddles and their ends in the DFT code, with the learned potential PET-MAD choosing the steps (69 atoms): 3,298 s on 32 vCPUs (Intel Xeon).", "rev-vdW-DF2 single point, with a search for lower electronic states, 3 runs (64 to 69 atoms): 445 to 1,171 s each on 32 vCPUs (AMD EPYC 9755, Intel Xeon).", "RPBE single point, with a search for lower electronic states, 3 runs (64 to 69 atoms): 200 to 367 s each on 32 vCPUs (AMD EPYC, AMD EPYC 9755, Intel Xeon).", "rev-vdW-DF2 single point of a molecule in the DFT code, with a search for lower electronic states (5 atoms): 15 s on 8 vCPUs (AMD EPYC).", "RPBE single point of a molecule in the DFT code, with a search for lower electronic states (5 atoms): 16 s on 8 vCPUs (Intel Xeon).", "r²SCAN+rVV10 force constants by finite differences in the DFT code, 2 runs (64 to 69 atoms): 544 to 1,306 s each on 32 vCPUs (Intel Xeon).", "r²SCAN+rVV10 force constants by finite differences in the DFT code (5 atoms): 65 s on 8 vCPUs (AMD EPYC)."]}